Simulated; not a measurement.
{"formula": "MnZn13", "space_group": "C2/m", "property": "magnetic ground state among collinear orders", "method": {"name": "r²SCAN", "program": "dft", "known_error": "On metals of V to Ni other than oxides and halides in our tests, it told rightly whether a magnet has a net moment or is an antiferromagnet in 82 of 96, made strong magnets' net moments 14% too large on average, and gave moments to 13 of 22 that have no magnetic order. Its competing phases and elements may have used any of our builds. Put on one zero, their energies agreed within 0.13 meV per atom in nine of ten, but about one magnetic run in fifty ended in another state."}, "notes": ["The moments are spins alone, and a site's is that within a sphere whose radius is about 0.4 of its atom's shortest bond.", "Plain r²SCAN's moments in the antiferromagnetic metals that we tested were about right where the measured ones are large, but 1 to 2 μB too high where those are about 2 μB or less. Plain r²SCAN also gives moments, small or large, to many metals that have no magnetic order."], "caution": "Some of these results are doubtful; see the notes after them.", "values": {"magnetic_order": "antiferromagnetic", "kind_of_order_is_decided_in_this_method": true, "net_moment_μB_per_formula_unit": 0.0, "site_moments_μB": {"Mn": [2.88, -2.88]}, "list_of_orders": [{"order": "the ground state's order (spins opposed in all of the Mn–Mn pairs at 5.03 Å and all at 6.54 Å)", "energy_meV_per_magnetic_atom": -41}, {"order": "spins opposed in all of the Mn–Mn pairs at 5.03 Å and none at 6.54 Å", "energy_meV_per_magnetic_atom": -23}, {"order": "parallel spins", "energy_meV_per_magnetic_atom": 0}, {"order": "spins opposed in none of the Mn–Mn pairs at 5.03 Å and half at 6.54 Å", "energy_meV_per_magnetic_atom": 7.4}]}, "structure": {"cell": {"a": 10.573, "b": 7.714, "c": 5.03, "beta": 100.21}, "sites": [["Mn", "2a", 0, 0, 0], ["Zn", "2c", 0, 0, 0.5], ["Zn", "4i", 0.2286, 0, 0.8788], ["Zn", "4i", 0.3853, 0, 0.5567], ["Zn", "8j", 0.0759, 0.2859, 0.8042], ["Zn", "8j", 0.176, 0.1852, 0.2996]], "relaxed_in": "r²SCAN", "starting_structure": "a calculated one from the Materials Project"}, "ground_state": {"method": "r²SCAN", "program": "dft", "energy_above_hull_meV_per_atom": 11}, "notes_on_the_results": {"notes": ["By their coarse meshes of k-points, the list's energies can be several meV off.", "Learned potentials relaxed some other structures of this formula and put them higher, and DFT didn't calculate them, so one may still be lower.", "Spins are opposed in all of the Mn–Mn pairs at 5.03 Å and in all at 6.54 Å.", "No state is clearly lower than this one, of those found from 13 collinear starts. The list's distances and energies, per Mn, are from rougher runs with fewer k-points, on one structure close to the final one. With the two compared states relaxed and with the full k-points, this state lies 10.2 meV per Mn below parallel spins. The list leaves out further states, from +116 up."]}}